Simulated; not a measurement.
{"formula": "Rb5ErMo4O16", "space_group": "P2/c", "property": "electric field gradients and quadrupole couplings", "method": {"name": "r²SCAN", "program": "our DFT code", "known_error": "In our tests on 74 crystals, 83 quadrupole couplings of various elements lay typically 10% from the measured ones, and within 25% four times in five, though small ones can be far off."}, "notes": ["The gradients are for atoms at rest. Vzz is the tensor's principal value of largest size. A coupling is the size of eQVzz/h, for the isotope's tabulated quadrupole moment Q (Stone, IAEA, INDC(NDS)-0833, 2021). A site's number counts its element's sites in the structure's order.", "Any hyperfine field from the 4f moments of Er is left out.", "The remaining notes are on the crystal's structure and ground state.", "Er is calculated as trivalent, with its 4f electrons held in the core, so their moment and levels are left out. Its PAW file is pslibrary's, regenerated with an added f projector that was set by agreement with VASP.", "The gap in r²SCAN is usually too narrow, but the 4f levels that are left out, above all Pr's and Tb's, can really lie inside a wide gap, and make the real one narrower still."], "caution": "Some of these results are doubtful; see the notes after them.", "structure": {"cell": {"a": 11.505, "b": 8.019, "c": 11.17, "beta": 113.53}, "sites": [["Rb", "2e", 0, 0.113, 0.25], ["Rb", "4g", 0.089, 0.3707, 0.6437], ["Rb", "4g", 0.3919, 0.1545, 0.8423], ["Er", "2f", 0.5, 0.409, 0.25], ["Mo", "4g", 0.2133, 0.1532, 0.0542], ["Mo", "4g", 0.3022, 0.3516, 0.4432], ["O", "4g", 0.1294, 0.2904, 0.1117], ["O", "4g", 0.1433, 0.4058, 0.3944], ["O", "4g", 0.1495, 0.1736, 0.8832], ["O", "4g", 0.1902, 0.0492, 0.6006], ["O", "4g", 0.3197, 0.142, 0.4147], ["O", "4g", 0.3732, 0.4711, 0.3537], ["O", "4g", 0.3838, 0.388, 0.6159], ["O", "4g", 0.3807, 0.2119, 0.1201]], "relaxed_in": "r²SCAN", "starting_structure": "a calculated one from the Materials Project"}, "values": {"sites": {"Rb1": {"Vzz_1e21_V_per_m2": -4.58, "asymmetry": 0.5, "Vzz_axis": "along b", "isotope": "87Rb", "quadrupole_coupling_size_MHz": 14.8, "highest_NQR_line_MHz": 7.7}, "Rb2": {"Vzz_1e21_V_per_m2": -4.19, "asymmetry": 0.78, "Vzz_axis": "towards a neighbouring O", "isotope": "87Rb", "quadrupole_coupling_size_MHz": 13.5, "highest_NQR_line_MHz": 7.41}, "Rb3": {"Vzz_1e21_V_per_m2": -6.03, "asymmetry": 0.71, "Vzz_axis": "at 16° to its shortest bond (to O)", "isotope": "87Rb", "quadrupole_coupling_size_MHz": 19.5, "highest_NQR_line_MHz": 10.5}, "Er": {"Vzz_1e21_V_per_m2": null}, "Mo1": {"Vzz_1e21_V_per_m2": 3.53, "asymmetry": 0.87, "isotope": "95Mo", "quadrupole_coupling_size_MHz": 1.88, "highest_NQR_line_MHz": 0.508}, "Mo2": {"Vzz_1e21_V_per_m2": -3.08, "asymmetry": 0.84, "isotope": "95Mo", "quadrupole_coupling_size_MHz": 1.64, "highest_NQR_line_MHz": 0.445}, "O1": {"Vzz_1e21_V_per_m2": -1.78, "asymmetry": 0.41, "isotope": "17O", "quadrupole_coupling_size_MHz": 1.1, "highest_NQR_line_MHz": 0.32}, "O2": {"Vzz_1e21_V_per_m2": -1.42, "asymmetry": 0.85, "isotope": "17O", "quadrupole_coupling_size_MHz": 0.877, "highest_NQR_line_MHz": 0.238}, "O3": {"Vzz_1e21_V_per_m2": -1.94, "asymmetry": 0.75, "isotope": "17O", "quadrupole_coupling_size_MHz": 1.2, "highest_NQR_line_MHz": 0.331}, "O4": {"Vzz_1e21_V_per_m2": -1.57, "asymmetry": 0.7, "isotope": "17O", "quadrupole_coupling_size_MHz": 0.971, "highest_NQR_line_MHz": 0.27}, "O5": {"Vzz_1e21_V_per_m2": -1.31, "asymmetry": 0.64, "isotope": "17O", "quadrupole_coupling_size_MHz": 0.812, "highest_NQR_line_MHz": 0.228}, "O6": {"Vzz_1e21_V_per_m2": 2.25, "asymmetry": 0.34, "isotope": "17O", "quadrupole_coupling_size_MHz": 1.39, "highest_NQR_line_MHz": 0.409}, "O7": {"Vzz_1e21_V_per_m2": 2.51, "asymmetry": 0.5, "isotope": "17O", "quadrupole_coupling_size_MHz": 1.55, "highest_NQR_line_MHz": 0.446}, "O8": {"Vzz_1e21_V_per_m2": 2.35, "asymmetry": 0.17, "isotope": "17O", "quadrupole_coupling_size_MHz": 1.45, "highest_NQR_line_MHz": 0.434}}}, "ground_state": {"method": "r²SCAN", "program": "our DFT code", "energy_above_hull_meV_per_atom": 0, "magnetic_order_without_4f_moments": "none"}, "notes_on_the_results": {"notes": ["In 10²¹ V/m², Vzz comes out as +7.43 (asymmetry 0.54) at Er. That isn't given as a value, since the 4f electrons are frozen as a round shell, which leaves out their own gradient.", "Where the asymmetry is near 1, Vzz's sign and axis say little."]}, "run_times": {"this_property": ["Our DFT code, r²SCAN single point with electric field gradients (52 atoms, 48 k-points): 48 s on 16 vCPUs (AMD EPYC)."]}}